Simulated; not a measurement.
{"formula": "BaPdScS3", "space_group": "Cmcm", "property": "plasma frequency and Fermi velocity", "method": {"name": "r²SCAN", "program": "The DFT code and BoltzTraP2 26.3.1", "known_error": "In our tests on 28 metals, its plasma frequencies missed the measured ones by 13% in the median and were mostly too high, most of all in the magnets Fe and FeSn, at 1.7 and 2.6 times the measured."}, "notes": ["BoltzTraP2 interpolated the bands from 344 irreducible k-points. The sums over the Fermi surface are at 300 K, without spin–orbit coupling. The plasma frequency is Drude's, unscreened. All electrons are taken to have one mean free path λ, which isn't calculated. Correlations that make electrons heavier are left out."], "structure": {"cell": {"a": 3.865, "b": 13.785, "c": 9.87}, "sites": [["Ba", "4c", 0, 0.2511, 0.25], ["Pd", "4c", 0, 0.5267, 0.25], ["Sc", "4a", 0, 0, 0], ["S", "4c", 0, 0.9295, 0.25], ["S", "8f", 0, 0.3709, 0.5483]], "relaxed_in": "r²SCAN", "starting_structure": "a calculated one from the Open Quantum Materials Database"}, "values": {"plasma_frequency_eV": 1.85, "rms_fermi_velocity_1e5_m_per_s": 2.19, "resistivity_times_mean_free_path_1e-16_ohm_m2": 33.8, "lowest_plasma_frequency_eV": 0.92, "highest_plasma_frequency_eV": 2.62, "resistivity_times_mean_free_path_along_best_axis_1e-16_ohm_m2": 17.8, "resistivity_times_mean_free_path_along_worst_axis_1e-16_ohm_m2": 104}, "ground_state": {"method": "r²SCAN", "program": "dft", "energy_above_hull_meV_per_atom": 119, "magnetic_order": "none"}, "notes_on_the_results": {"notes": ["The plasma frequency is 2.62 eV along a, 1.61 along c and 0.92 along b, with a root mean square of 1.85. On their own k-mesh, these sums have 0.60 states per eV and atom at the Fermi level.", "The resistivity times λ is 17.8 × 10⁻¹⁶ Ω m² along a, 43.7 along c and 104 along b, with a harmonic mean of 33.8."]}, "run_times": {"this_property": ["r²SCAN single point with band energies, 5 runs (12 atoms, 160 k-points): from 8 s (bands at 344 k-points) to 19 s (bands at 66 k-points) on 16 vCPUs, summing to 75 s.", "BoltzTraP2, band interpolation and Boltzmann transport, 3 runs (12 atoms, 6 bands): from 2 s (66 irreducible k-points) to 2 s (344 irreducible k-points) on 4 vCPUs (AMD EPYC), summing to 6 s.", "Together these used 20 vCPU-minutes."]}}